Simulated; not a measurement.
{"formula": "HfZrAs", "space_group": "Pnma", "property": "Bader charges", "method": {"name": "r²SCAN, with Bader's analysis of the density", "program": "our DFT code", "known_error": "In our tests on over 100 crystals, our DFT code's and VASP's mean charges of an element differed by 0.01 e in the median, and by about 0.3 e at most, in perchlorates, where our DFT code's match a calculation with all the electrons."}, "notes": ["A Bader charge is not an oxidation state: in a salt it's usually smaller, and in an alloy it also counts how the atoms share the space.", "Our own script averages the atoms' charges, and gives any maximum of the density on a bond between two like atoms of a non-metal or metalloid to those atoms.", "Electrons between the atoms, as in an electride, count as an atom's unless the density has a maximum there.", "The values leave out spin–orbit coupling."], "caution": "The crystal's structure or ground state is in some doubt; see the notes after the results.", "values": {"mean_charges_e": {"Hf": 0.69, "Zr": 1.14, "As": -1.83}, "mean_basin_volumes_Å3": {"Hf": 18.0, "Zr": 17.1, "As": 23.6}}, "structure": {"cell": {"a": 7.196, "b": 3.671, "c": 8.879}, "sites": [["Hf", "4c", 0.1427, 0.25, 0.063], ["Zr", "4c", 0.0302, 0.25, 0.6705], ["As", "4c", 0.2621, 0.25, 0.3557]], "relaxed_in": "r²SCAN", "starting_structure": "a calculated one from the Alexandria database"}, "ground_state": {"method": "r²SCAN", "program": "our DFT code", "energy_above_hull_meV_per_atom": 16, "magnetic_order": "none"}, "notes_on_the_results": {"notes": ["The remaining notes are on the crystal's structure and ground state.", "Learned potentials relaxed some other structures of this formula and put them higher, and DFT didn't calculate them, so one may still be lower."]}, "run_times": {"this_property": ["Our DFT code, r²SCAN single point with Bader charges (12 atoms, 360 k-points): 70 s on 4 vCPUs (AMD EPYC)."]}}